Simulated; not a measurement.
{"formula": "Sr3CaSn4O12", "space_group": "Pm", "property": "surface energy and band edges", "of": {"face": "(0 1 0)", "terminations": ["SrCaO2, with O at 1.62 Å beneath it as cut", "O, with O at 0.09 Å and 2 Sn at 0.38 Å beneath it as cut"]}, "method": {"name": "r²SCAN on a slab, with HSE06 for the band edges that are marked so", "program": "dft", "known_error": "In our tests on ten faces, ionisation energies were on average 0.4 eV off in HSE06 and 0.8 in r²SCAN, and up to 1.1 and 1.7 too low (MgO), and seven faces' affinities 0.3 and 0.4 eV off on average, and up to 0.9 and 1.2; the surface energy is untested."}, "notes": ["The band edges are the crystal's own, and leave out the face's states in the gap, which either side may hold.", "The slab's two sides differ, so its energy and stress are their means, and any pair of numbers is in the order of the terminations.", "The slab is bare and stoichiometric. A learned potential (PET-OMat) chose its cut and starting positions, from which r²SCAN relaxed it, with its middle held. A reconstruction may have been missed.", "The values leave out spin–orbit coupling.", "The remaining notes are on the crystal's structure and ground state.", "The gap in r²SCAN is typically 20 to 30% too narrow, by our tests."], "values": {"mean_surface_energy_J_per_m2": 1.32, "ionisation_energy_eV": [4.79, 6.33], "electron_affinity_eV": [2.03, 3.57], "ionisation_energy_hse06_eV": [5.53, 6.98], "electron_affinity_hse06_eV": [1.85, 3.3], "filled_surface_states_above_valence_top_eV": 0.22, "empty_surface_states_below_conduction_bottom_eV": 0.97, "mean_tensile_surface_stress_averaged_over_directions_N_per_m": 1.7, "outer_atoms_move_out_from_slab_middle_A": [{"Sr": -0.08, "Ca": -0.31, "O": 0.01}, {"O": -0.11}]}, "structure": {"cell": {"a": 5.672, "b": 8.047, "c": 5.721, "beta": 89.93}, "sites": [["Sr", "1a", 0, 0, 0], ["Sr", "1a", 0.4836, 0, 0.4932], ["Sr", "1b", 0.4975, 0.5, 0.5594], ["Ca", "1b", 0.9841, 0.5, 0.0738], ["Sn", "2c", 0.4922, 0.2523, 0.0279], ["Sn", "2c", 0.993, 0.2517, 0.5307], ["O", "1a", 0.5627, 0, 0.0372], ["O", "1a", 0.9206, 0, 0.5507], ["O", "1b", 0.0632, 0.5, 0.4916], ["O", "1b", 0.4007, 0.5, 0.0158], ["O", "2c", 0.2069, 0.2113, 0.244], ["O", "2c", 0.2836, 0.2151, 0.7393], ["O", "2c", 0.708, 0.288, 0.3127], ["O", "2c", 0.787, 0.299, 0.8224]], "relaxed_in": "r²SCAN", "starting_structure": "a calculated one from the Materials Project", "slab": {"atoms": 60, "thickness_A": 24.1, "surface_cell": {"a": 5.67, "b": 5.72, "gamma": 89.9}}}, "ground_state": {"method": "r²SCAN", "program": "dft", "energy_above_hull_meV_per_atom": 8, "magnetic_order": "none"}, "notes_on_the_results": {"notes": ["The cut breaks 9.2 Ca–O (2.44 to 2.82 Å), 9.2 Sr–O (2.51 to 2.79 Å) and 6.2 Sn–O (2.05 to 2.06 Å) bonds per nm², for the two new faces together.", "Another cut of this face gives 1.33 J/m², as the mean of its two sides."]}, "run_times": {"this_property": ["The learned potential PET-OMat, first guess at the structure, which DFT may not use (20 atoms): 10 s on 4 vCPUs (AMD EPYC).", "The learned potential PET-OMat, screening and relaxations of candidate slabs, 5 runs (at most 128 atoms): from 1.7 min (1 face) to 7.4 min (13 faces) on 16 vCPUs (AMD EPYC), summing to 19 min.", "r²SCAN single point, 20 runs: from 21 s (40 atoms, 9 k-points, cell with vacuum) to 11 min (100 atoms, 60 k-points, cell with vacuum) on 16 vCPUs, summing to 32 min.", "r²SCAN single point, 5 runs (20 atoms): from 16 s (48 k-points) to 42 s (72 k-points) on 4 vCPUs (Intel Xeon), summing to 2.5 min.", "r²SCAN relaxation in a fixed cell, 6 runs (cell with vacuum): from 34 s (40 atoms, 9 k-points, 6 steps) to 96 s (100 atoms, 6 k-points, 7 steps) on 16 vCPUs (Intel Xeon), summing to 5.7 min.", "r²SCAN single point with band energies, 3 runs (cell with vacuum): from 2.1 min (60 atoms, 16 k-points, bands at 38 k-points) to 9.3 min (100 atoms, 12 k-points, bands at 22 k-points) on 16 vCPUs (Intel Xeon), summing to 15 min.", "r²SCAN single point with band energies, 2 runs (20 atoms, bands at 1 k-point): 13 s (32 k-points) and 13 s (36 k-points) on 4 vCPUs (Intel Xeon).", "HSE06 single point (20 atoms, 32 k-points): 26 s on 16 vCPUs (AMD EPYC).", "HSE06 single point, 3 runs (cell with vacuum): from 39 s (40 atoms, 9 k-points) to 2.6 min (60 atoms, 6 k-points) on 16 vCPUs, summing to 5.0 min.", "Together these used 21 vCPU-hours.", "These runs were for 9 cuts of its faces together."]}}